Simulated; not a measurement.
{"formula": "Cs5TcO4F2", "space_group": "Amm2", "property": "orbital make-up of the electronic states", "method": {"name": "r²SCAN+rVV10, with Löwdin's projections of the states", "program": "our DFT code", "known_error": "In our tests on 61 crystals, our DFT code and VASP agreed within 0.05 eV on a centre and 1 point on a share nine times in ten, but another choice of orbitals often changes a share by 10 to 60% of itself, and typically moves a centre by 0.1 eV, or by 0.3 for an early metal's d and 0.7 for a metal's p."}, "notes": ["Our DFT code projects the states on free atoms' orbitals, made orthogonal by Löwdin's method, and our own script averages over energy, so counts and shares are approximate.", "A shell's centre is the mean energy of the middle 80% of its filled states, over all its element's atoms, and its marks are the means around their 10% and 90% points. Its count includes its share of the bonds, so a formally empty shell has one too.", "What a shell has below the lowest energy that is counted, as in the 2s bands of N, O and F, is left out, so its count can be short.", "Energies are from the valence-band top, and states are counted down to −12 eV, or −17 for Cs 5p. A shell may have gaps between its marks, so its centre is a mean and needn't be a level. Weight in a distant band can pull a mark far out, and the centre too.", "The shares of the highest filled and the lowest empty state are means over any states that are degenerate with them. Those within 0.3 eV can differ, since a flatter band nearby can outweigh that state.", "The empty d shell of Cs isn't projected on, so the other atoms' shares take in part of that weight.", "These states are calculated without spin–orbit coupling, which would split Cs 5p.", "The remaining notes are on the crystal's structure and ground state.", "Without a U, the gap in r²SCAN+rVV10 of a compound with moments on an open d shell can be several times too narrow.", "r²SCAN+rVV10 can choose the wrong magnetic order, or give one to a crystal that really has none."], "caution": "Some of these results are doubtful; see the notes after them.", "values": {"filled_shells": {"Cs 5p": {"electrons_per_atom": 5.9, "centre_eV": -9.77, "lower_mark_eV": -10.4, "upper_mark_eV": -8.9}, "Tc 4d": {"electrons_per_atom": 4.7, "centre_eV": -5.01, "lower_mark_eV": -6.2, "upper_mark_eV": -0.1}, "O 2p": {"electrons_per_atom": 5.0, "centre_eV": -4.33, "lower_mark_eV": -6.1, "upper_mark_eV": -2.7}, "F 2p": {"electrons_per_atom": 5.8, "centre_eV": -4.75, "lower_mark_eV": -5.4, "upper_mark_eV": -4.6}}, "shares_within_0.3_eV_of_the_valence_band_top_percent": {"Tc 4d": 49, "O 2p": 44, "the rest": 6}, "shares_within_0.3_eV_of_the_conduction_band_bottom_percent": {"Tc 4d": 5, "O 2p": 2, "the rest": 92}, "shares_of_the_highest_filled_state_percent": {"Tc 4d": 49, "O 2p": 44, "the rest": 8}, "shares_of_the_lowest_empty_state_percent": {"the rest": 100}}, "structure": {"cell": {"a": 8.402, "b": 10.399, "c": 6.941}, "sites": [["Cs", "2a", 0, 0, 0], ["Cs", "8f", 0.2652, 0.1821, 0.4928], ["Tc", "2b", 0.5, 0, -0.0052], ["O", "4c", 0.3232, 0, 0.1484], ["O", "4e", 0.5, 0.1385, 0.8299], ["F", "4d", 0, 0.2314, 0.7486]], "relaxed_in": "r²SCAN+rVV10", "starting_structure": "a calculated one from the Alexandria database"}, "ground_state": {"method": "r²SCAN+rVV10", "program": "our DFT code", "energy_above_hull_meV_per_atom": 41, "magnetic_order": "antiferromagnetic", "kind_of_order_is_decided_in_this_method": false}, "notes_on_the_results": {"notes": ["The highest energy at which Cs 5p holds most of the states is −8.98 eV, and the next band begins 2.70 eV above that.", "The rest of the states lies in shells that aren't named, such as most elements' outer s, or in no orbital, as between the atoms. At the conduction-band bottom it is so large that the named shells are a poor description. Most metals' empty p shells aren't projected on, so their neighbours' counts and shares take in part of that weight.", "The remaining notes are on the crystal's structure and ground state.", "The magnetic order is undecided, since the lowest states are too close to rank with confidence."]}, "run_times": {"this_property": ["Our DFT code, r²SCAN+rVV10 single point with density of states (24 atoms, 36 k-points, 315-point k-mesh for the density of states, spin-polarised): 4.4 min on 16 vCPUs (Intel Xeon)."]}}